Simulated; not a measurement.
{"material": "I4/mcm Fe₂B(101) on I4/m Nb₅Se₄(100)", "family": "joints between two conductors", "design": {"substrate": "Nb5Se4", "film": "Fe2B", "fit": 1}, "method": "One abrupt interface between two stoichiometric slabs in vacuum, at 0 K, with the film strained to the substrate. Indices are on the axes of each space group's standard setting. Each crystal was relaxed beforehand in r²SCAN+rVV10 in VASP. The learned potential PET-MAD ranked its faces and endings, and with D3 chose the arrangement, and but for magnetic metals and some other magnets set the film's thinning and inner displacements and each slab's far face, which DFT holds as they are. r²SCAN+rVV10 in our DFT code (PAW, 480 eV, dipole correction) relaxed up to 6 Å on each side of the interface, and the same atoms of each slab alone, for up to three pairs of endings. The values are those of the pair with the highest work of separation less the cost of its two cuts, which is the potential's less what the bare slabs gain in DFT.", "check_against_measurements": {"summary": "The works were compared with published values for 30 pairs. The 6 pairs of solid elements, whose values rest on estimated surface energies, were 0.27 J/m² off (root mean square), but the 24 of a metal on a carbide, nitride or boride, mostly measured as liquid drops and then raised by 28% (the median by which the solid metals' calculated surface energies exceed their liquids' measured surface tensions), were 1.3 J/m² too high on average, and their differences hardly beat predicting none (1.15 against 1.26 J/m²). The work functions of 41 faces, nearly all of elements, were 0.31 eV off, and 0.11 eV too low on average. Works between other compounds, and the distance, are unchecked. About a fifth of the library was added after this comparison: most of its magnets, ordered alloys and semimetals, every crystal of over 24 atoms, and those with Pr, Nd or a noble gas.", "properties": {"work of separation": {"bar": "missed, with an error in a change of 1.18 J/m², against a bar of 0.45 and 1.44 for predicting no change", "least_change_taken_as_resolved": "1.45 J/m²"}, "contact potential": {"bar": "missed, with an error in a change of 0.41 eV, against a bar of 0.30 and 0.82 for predicting no change", "least_change_taken_as_resolved": "0.45 eV"}}}, "warnings": ["Nothing tests how far the two crystals would react in time, or whether this interface could be grown. Other faces, endings or oxygen contents can give very different values."], "caution": "Some of these results are doubtful; see the notes after them.", "substrate": {"formula": "Nb5Se4", "space_group": "I4/m", "lattice_lengths_A": [9.904, 9.904, 3.444], "face": "(100)", "cells_in_the_ending": 1, "outer_planes_before_relaxing": "Se, Nb at 0.9 Å, Nb at 1.5 Å, Se at 2.2 Å", "on_the_relaxed_bare_face": "each element's outermost atom lies at a depth of 0.0 Å for Se and 1.4 Å for Nb", "bare_work_function_eV": 4.08}, "film": {"formula": "Fe2B", "space_group": "I4/mcm", "lattice_lengths_A": [5.081, 5.081, 4.226], "face": "(101)", "cells_in_the_ending": 1, "outer_planes_before_relaxing": "FeB, Fe at 0.5 Å, FeB at 1.8 Å, Fe at 2.2 Å", "on_the_relaxed_bare_face": "each element's outermost atom lies at a depth of 0.0 Å for Fe and 0.4 Å for B", "note": "The lattice lengths are the unstrained crystal's, and the bare levels the strained film's.", "bare_work_function_eV": 4.21}, "fit": "4 cells of Fe₂B(101) on 2 of Nb₅Se₄(100), with [10-1] along [001], in 68.2 Å² and 138 atoms; the film is strained by +4.2% and −2.5% in the plane and −0.9% along its normal", "values": {"work_of_separation_J_per_m2": 1.92, "shortest_distance_across_A": 2.3, "contact_potential_eV": 0.13}, "standard_errors": {}, "definitions": {"work_of_separation_J_per_m2": "The energy to part the interface into two relaxed slabs, with the film still strained.", "shortest_distance_across_A": "The shortest distance between an atom of the substrate and one of the film.", "contact_potential_eV": "The film's work function less the substrate's, on the bare faces that join."}, "search": ["the learned potential PET-MAD, with D3's dispersion, relaxed 32 placings, and has a work of separation of 3.05 J/m² for this one", "Nb₅Se₄ ends, before relaxing and in one cell of its face, in Se, Nb at 0.9 Å, Nb at 1.5 Å, Se at 2.2 Å", "Fe₂B ends, before relaxing and in one cell of its face, in FeB, Fe at 0.5 Å, FeB at 1.8 Å, Fe at 2.2 Å", "the potential has no spin, and was given Cr in place of Fe", "in the search, ferromagnetic Fe₂B kept its bulk's structure throughout"], "other_endings": [], "bonding": "shortest distance across 2.30 Å (B–Nb, the film's atom first); contacts within 1.17 times their covalent radii and 0.7 Å of both atoms' shortest: B–Nb 5.9 per nm² at 2.30–2.35 Å, Fe–Nb 26.4 per nm² at 2.43–3.02 Å, Fe–Se 8.8 per nm² at 2.45–2.89 Å", "structure": {"cell_A": [[6.889, 0.0, 0.0], [0.0, 9.904, 0.0], [0.0, 0.0, 40.32]], "symbols": "Se Nb Nb Se Nb Se Nb Nb Se Se Nb Nb Se Nb Se Nb Nb Se Se Nb Nb Se Nb Se Nb Nb Se Se Nb Nb Se Nb Se Nb Nb Se Se Nb Nb Se Nb Se Nb Nb Se Se Nb Nb Se Nb Se Nb Nb Se Fe B Fe Fe B Fe Fe B Fe Fe B Fe Fe B Fe Fe B Fe Fe B Fe Fe B Fe Fe B Fe Fe B Fe Fe B Fe Fe B Fe Fe B Fe Fe B Fe Fe B Fe Fe B Fe Fe B Fe Fe B Fe Fe B Fe Fe B Fe Fe B Fe Fe B Fe Fe B Fe Fe B Fe Fe B Fe Fe B Fe Fe B Fe Fe B Fe", "substrate_atoms": 54, "positions_from_the_learned_potential_A": [[3.45, 0.7, 6.74], [1.72, 9.03, 8.13], [1.73, 1.6, 8.62], [0.0, 7.3, 9.37], [0.01, 9.89, 10.16], [3.45, 2.72, 10.42], [1.73, 7.97, 11.33], [1.73, 1.34, 11.93], [1.72, 5.5, 12.14], [0.0, 9.38, 12.86], [0.0, 3.68, 12.97], [0.0, 6.89, 13.68], [1.72, 2.16, 14.35], [1.72, 4.95, 14.93], [1.72, 7.74, 15.51], [0.0, 3.02, 16.18], [6.88, 6.25, 16.89], [3.45, 0.55, 17.11], [1.7, 4.42, 17.67], [1.75, 8.59, 17.96], [1.8, 1.93, 18.61], [0.02, 7.2, 19.39], [0.11, 9.9, 19.84], [3.21, 3.48, 20.33], [1.24, 4.56, 22.09], [1.8, 1.63, 21.56], [5.36, 9.39, 21.76], [0.01, 0.7, 6.74], [5.17, 9.03, 8.13], [5.17, 1.6, 8.62], [3.45, 7.3, 9.37], [3.45, 9.89, 10.16], [0.0, 2.72, 10.42], [5.17, 7.97, 11.33], [5.17, 1.34, 11.93], [5.17, 5.5, 12.14], [3.45, 9.38, 12.86], [3.45, 3.68, 12.97], [3.44, 6.89, 13.68], [5.17, 2.16, 14.35], [5.17, 4.95, 14.93], [5.17, 7.74, 15.51], [3.44, 3.02, 16.18], [3.47, 6.23, 16.87], [6.88, 0.6, 17.16], [5.17, 4.4, 17.7], [5.21, 8.61, 17.94], [5.05, 1.94, 18.68], [3.52, 7.14, 19.36], [3.51, 9.79, 19.9], [6.68, 2.88, 20.53], [4.66, 6.79, 22.1], [4.6, 2.06, 22.01], [1.86, 8.87, 21.81], [0.73, 0.32, 33.58], [6.23, 8.57, 33.31], [1.41, 7.75, 33.04], [2.77, 9.4, 31.97], [4.83, 8.57, 31.7], [6.89, 9.4, 31.44], [1.36, 7.75, 30.36], [3.42, 8.57, 30.09], [5.48, 7.75, 29.83], [6.84, 9.4, 28.75], [2.01, 8.57, 28.48], [0.63, 6.92, 28.22], [5.43, 7.75, 27.14], [0.6, 8.57, 26.87], [2.66, 7.75, 26.61], [0.58, 6.92, 25.53], [6.08, 8.57, 25.27], [1.25, 9.4, 25.0], [2.61, 7.75, 23.92], [4.67, 8.57, 23.66], [6.73, 7.75, 23.39], [0.73, 5.27, 33.58], [6.23, 3.62, 33.31], [1.41, 2.79, 33.04], [2.77, 4.45, 31.97], [4.83, 3.62, 31.7], [6.89, 4.45, 31.44], [1.36, 2.79, 30.36], [3.42, 3.62, 30.09], [5.48, 2.79, 29.83], [6.84, 4.45, 28.75], [2.01, 3.62, 28.48], [0.63, 1.97, 28.22], [5.43, 2.79, 27.14], [0.6, 3.62, 26.87], [2.66, 2.79, 26.61], [0.58, 1.97, 25.53], [6.08, 3.62, 25.27], [1.25, 4.45, 25.0], [2.61, 2.79, 23.92], [4.67, 3.62, 23.66], [6.73, 2.79, 23.39], [4.17, 7.75, 33.58], [2.79, 6.1, 33.31], [4.85, 5.27, 33.04], [6.21, 6.92, 31.97], [1.38, 6.1, 31.7], [3.44, 6.92, 31.44], [4.8, 5.27, 30.36], [6.86, 6.1, 30.09], [2.03, 5.27, 29.83], [3.39, 6.92, 28.75], [5.45, 6.1, 28.48], [4.07, 4.45, 28.22], [1.99, 5.27, 27.14], [4.05, 6.1, 26.87], [6.11, 5.27, 26.61], [4.02, 4.45, 25.53], [2.64, 6.1, 25.27], [4.7, 6.92, 25.0], [6.06, 5.27, 23.92], [1.23, 6.1, 23.66], [3.29, 5.27, 23.39], [4.17, 2.79, 33.58], [2.79, 1.14, 33.31], [4.85, 0.32, 33.04], [6.21, 1.97, 31.97], [1.38, 1.14, 31.7], [3.44, 1.97, 31.44], [4.8, 0.32, 30.36], [6.86, 1.14, 30.09], [2.03, 0.32, 29.83], [3.39, 1.97, 28.75], [5.45, 1.14, 28.48], [4.07, 9.4, 28.22], [1.99, 0.32, 27.14], [4.05, 1.14, 26.87], [6.11, 0.32, 26.61], [4.02, 9.4, 25.53], [2.64, 1.14, 25.27], [4.7, 1.97, 25.0], [6.06, 0.32, 23.92], [1.23, 1.14, 23.66], [3.29, 0.32, 23.39]], "relaxed_positions_A": [[3.45, 0.7, 6.74], [1.72, 9.03, 8.13], [1.73, 1.6, 8.62], [0.0, 7.3, 9.37], [0.01, 9.89, 10.16], [3.45, 2.72, 10.42], [1.73, 7.97, 11.33], [1.73, 1.34, 11.93], [1.72, 5.5, 12.14], [0.0, 9.38, 12.86], [0.0, 3.68, 12.97], [0.0, 6.89, 13.68], [1.72, 2.16, 14.35], [1.72, 4.95, 14.93], [1.72, 7.74, 15.51], [0.0, 3.02, 16.18], [6.87, 6.25, 16.88], [3.45, 0.55, 17.1], [1.71, 4.41, 17.67], [1.76, 8.56, 17.95], [1.82, 1.94, 18.61], [0.03, 7.2, 19.37], [0.19, 9.9, 19.84], [3.16, 3.45, 20.35], [1.3, 4.49, 22.16], [1.79, 1.59, 21.64], [5.4, 9.48, 21.74], [0.01, 0.7, 6.74], [5.17, 9.03, 8.13], [5.17, 1.6, 8.62], [3.45, 7.3, 9.37], [3.45, 9.89, 10.16], [0.0, 2.72, 10.42], [5.17, 7.97, 11.33], [5.17, 1.34, 11.93], [5.17, 5.5, 12.14], [3.45, 9.38, 12.86], [3.45, 3.68, 12.97], [3.44, 6.89, 13.68], [5.17, 2.16, 14.35], [5.17, 4.95, 14.93], [5.17, 7.74, 15.51], [3.44, 3.02, 16.18], [3.48, 6.24, 16.87], [6.88, 0.6, 17.16], [5.17, 4.4, 17.72], [5.21, 8.57, 17.92], [5.03, 1.95, 18.64], [3.52, 7.15, 19.37], [3.53, 9.81, 19.92], [6.72, 2.83, 20.45], [4.35, 7.01, 22.15], [4.61, 2.13, 22.06], [1.86, 8.84, 21.79], [0.75, 0.3, 33.68], [6.25, 8.56, 33.41], [1.42, 7.73, 33.14], [2.78, 9.38, 32.07], [4.84, 8.56, 31.8], [6.9, 9.38, 31.53], [1.38, 7.73, 30.46], [3.44, 8.56, 30.19], [5.5, 7.73, 29.92], [6.86, 9.38, 28.85], [2.03, 8.56, 28.58], [0.63, 6.87, 28.3], [5.49, 7.77, 27.19], [0.72, 8.56, 27.06], [2.69, 7.7, 26.66], [0.51, 6.96, 25.61], [5.94, 8.56, 25.22], [1.16, 9.36, 25.1], [2.59, 7.73, 23.93], [4.66, 8.51, 23.93], [6.67, 7.65, 23.39], [0.75, 5.25, 33.68], [6.25, 3.6, 33.41], [1.42, 2.78, 33.14], [2.78, 4.43, 32.07], [4.84, 3.6, 31.8], [6.9, 4.43, 31.53], [1.38, 2.78, 30.46], [3.44, 3.6, 30.19], [5.5, 2.78, 29.92], [6.86, 4.43, 28.85], [2.03, 3.6, 28.58], [0.63, 1.93, 28.32], [5.49, 2.82, 27.2], [0.73, 3.62, 27.07], [2.7, 2.75, 26.68], [0.54, 2.02, 25.66], [5.94, 3.63, 25.2], [1.15, 4.39, 25.09], [2.66, 2.86, 23.91], [4.71, 3.64, 23.83], [6.77, 2.77, 23.46], [4.19, 7.73, 33.68], [2.81, 6.08, 33.41], [4.87, 5.25, 33.14], [6.23, 6.91, 32.07], [1.4, 6.08, 31.8], [3.46, 6.91, 31.53], [4.82, 5.25, 30.46], [6.88, 6.08, 30.19], [2.05, 5.25, 29.92], [3.41, 6.91, 28.85], [5.47, 6.08, 28.58], [4.08, 4.4, 28.31], [2.04, 5.29, 27.2], [4.17, 6.08, 27.07], [6.14, 5.22, 26.66], [3.99, 4.47, 25.65], [2.49, 6.07, 25.24], [4.63, 6.81, 25.1], [6.05, 5.3, 23.72], [1.25, 6.07, 23.82], [3.29, 5.26, 23.46], [4.19, 2.78, 33.68], [2.81, 1.13, 33.41], [4.87, 0.3, 33.14], [6.23, 1.96, 32.07], [1.4, 1.13, 31.8], [3.46, 1.96, 31.53], [4.82, 0.3, 30.46], [6.88, 1.13, 30.19], [2.05, 0.3, 29.92], [3.41, 1.96, 28.85], [5.47, 1.13, 28.58], [4.08, 9.35, 28.31], [2.04, 0.34, 27.22], [4.17, 1.14, 27.05], [6.13, 0.28, 26.67], [3.96, 9.44, 25.65], [2.51, 1.15, 25.26], [4.64, 1.91, 25.07], [6.07, 0.37, 23.95], [1.27, 1.2, 23.89], [3.19, 0.24, 23.47]], "largest_force_eV_per_A": 0.072}, "notes_on_the_results": {"warnings": ["The joined cell has rearranged, moving an atom of Nb in Nb₅Se₄ by 3.7 Å, and another search could end elsewhere.", "The crystals have begun to react or mix, and the values include that. These atoms have lost at least half of their shortest bonds to their own crystal, and are bonded to the other: 1 Nb of Nb₅Se₄ (from Se to B) and 1 Nb of Nb₅Se₄ (from Nb to B)."]}, "run_times": ["structure search with the learned potential PET-MAD and D3 (138 atoms): 376 s on 16 vCPUs (AMD EPYC).", "r²SCAN+rVV10 relaxation of a slab in our DFT code, 3 runs (54 to 138 atoms): 186 to 2,455 s each on 16 vCPUs (Intel Xeon).", "r²SCAN+rVV10 single point of a slab in our DFT code (138 atoms): 1,583 s on 60 vCPUs (Intel Xeon).", "r²SCAN+rVV10 single point of a slab in our DFT code, 2 runs (54 to 84 atoms): 105 to 376 s each on 16 vCPUs (Intel Xeon)."]}